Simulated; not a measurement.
{"formula": "Sc2Fe5SiB2", "space_group": "Pbam", "property": "relaxed structure and formation energy", "method": {"name": "r²SCAN", "program": "dft", "known_error": "On magnetic metals in our tests, it missed measured formation enthalpies by 0.08 eV per atom and volumes by 2% on average. Its competing phases and elements may have used any of our builds. Put on one zero, their energies agreed within 0.13 meV per atom in nine of ten, but about one magnetic run in fifty ended in another state."}, "notes": ["A learned potential took the relaxation's first steps, and DFT finished it. No distortion of lower symmetry was looked for, except any that an order of spins or orbitals brings, so the crystal may be unstable against one.", "The hull is built from a list of measured and predicted phases of these elements, in the same method. Most of those were relaxed by a learned potential and then loosely by DFT, which in a few left the potential's cell as it was.", "In our tests the cohesive energies of 22 transition metals missed by 0.4 eV per atom on average, and a compound carries its elements' errors in proportion.", "The states at the Fermi level are averaged over about 0.1 eV.", "A label such as Fe1 counts that element's sites, in the structure's order.", "Our list of phases has no other structure of this formula, so none was compared.", "r²SCAN puts the magnetic metals Cr, Fe and Co too low in energy beside many of their compounds, so one that has been made can seem unstable, most of all where that element is among its competing phases. In our tests, the formation energies of CoSb, Co₂P, Zr₂Co, HfCo₂, FeGe, FeSi and Cr₃Si lay about 0.1 to 0.2 eV per atom above measured ones, but those of Pt's alloys with Cr or Fe (CrPt₃, FePt, FePt₃ and Fe₃Pt) lay about as far below.", "r²SCAN can give a metal moments that are too large, or that the real one lacks, and can choose the wrong order."], "caution": "Some of these results are doubtful; see the notes after them.", "structure": {"cell": {"a": 8.479, "b": 8.927, "c": 3.007}, "sites": [["Sc", "4g", 0.1925, 0.1518, 0], ["Fe", "2b", 0, 0, 0.5], ["Fe", "4h", 0.0443, 0.7112, 0.5], ["Fe", "4h", 0.2132, 0.4117, 0.5], ["Si", "2c", 0, 0.5, 0], ["B", "4g", 0.1121, 0.8714, 0]], "relaxed_in": "r²SCAN", "before_relaxation": {"source": "a calculated one from the Alexandria database", "space_group": "P4/mbm", "cell": {"a": 8.751, "c": 2.888}, "sites": [["Sc", "4g", 0.1753, 0.6753, 0], ["Fe", "2c", 0, 0.5, 0.5], ["Fe", "8j", 0.0667, 0.2139, 0.5], ["Si", "2a", 0, 0, 0], ["B", "4g", 0.3777, 0.8777, 0]]}}, "values": {"formation_energy_eV_per_atom": -0.273, "energy_above_hull_meV_per_atom": 181, "cohesive_energy_eV_per_atom": 5.12, "band_gap_eV": 0.0, "states_at_fermi_level_per_eV_per_atom": 0.4, "unenhanced_sommerfeld_coefficient_mJ_per_K2_per_mol_of_atoms": 0.93, "density_g_per_cm3": 6.11, "volume_Å3_per_atom": 11.38, "magnetic_order": "antiferromagnetic", "kind_of_order_is_decided_in_this_method": false, "net_moment_μB_per_formula_unit": 0.0, "dimensions_of_bonding": 3, "is_polar": false, "nearest_neighbours_Å": {"Fe–B": 2.12, "Fe–Si": 2.44, "Sc–B": 2.57}, "neighbours": {"Sc": "3 B (1 at 2.57 and 2 at 2.59 Å), 10 Fe at 2.60 to 2.79 Å, 1 Si at 2.94 Å and 2 Sc at 3.01 Å", "Fe1": "4 B at 2.12 Å, 4 Fe (2 at 2.56 and 2 at 2.61 Å) and 4 Sc at 2.60 Å", "Fe2": "2 B at 2.15 Å (89° apart), 2 Si at 2.44 Å, 3 Fe (1 at 2.44, 1 at 2.61 and 1 at 2.73 Å) and 4 Sc (2 at 2.74 and 2 at 2.79 Å)", "Fe3": "2 B at 2.14 Å (89° apart), 3 Fe (1 at 2.44, 1 at 2.56 and 1 at 2.73 Å), 2 Si at 2.48 Å and 4 Sc (2 at 2.74 and 2 at 2.77 Å)", "Si": "8 Fe (4 at 2.44 and 4 at 2.48 Å) and 2 Sc at 2.94 Å", "B": "6 Fe (2 at 2.12, 2 at 2.14 and 2 at 2.15 Å) and 3 Sc (1 at 2.57 and 2 at 2.59 Å)"}, "shortest_distances_of_other_pairs_Å": {"Si–Si": 3.01}, "lowest_mixture_of_other_formulas": [{"formula": "Fe17Si", "space_group": "C2/m", "share_of_atoms": 0.4, "formation_energy_eV_per_atom": -0.06, "structure_is_from": "our own calculations"}, {"formula": "ScB2", "space_group": "P6/mmm", "share_of_atoms": 0.3, "formation_energy_eV_per_atom": -0.903, "structure_is_from": "the Materials Project"}, {"formula": "ScFeSi", "space_group": "Pnma", "share_of_atoms": 0.167, "formation_energy_eV_per_atom": -0.607, "structure_is_from": "the Materials Project"}, {"formula": "Sc2Fe3Si", "space_group": "P6_3/mmc", "share_of_atoms": 0.133, "formation_energy_eV_per_atom": -0.434, "structure_is_from": "the Materials Project"}], "energy_above_that_mixture_meV_per_atom": 181}, "notes_on_the_results": {"notes": ["The crystal's relaxation began in space group P4/mbm with 20 atoms in the primitive cell, and didn't keep that symmetry.", "The formation energy is relative to hcp Sc (ferromagnetic in r²SCAN, unlike the real metal; the moments lower that metal by about 40 meV per Sc atom), ferromagnetic bcc Fe, diamond Si and α-rhombohedral B.", "The magnetic order is undecided, since the lowest states are too close to rank with confidence.", "Against the structure on which the magnetic orders were first compared, the lowest one's relaxation strains the crystal by up to 2.6% and shifts atoms by up to 0.25 Å."]}, "run_times": {"relaxation_and_ground_state": ["The learned potential PET-OMat, first guess at the structure, which DFT may not use (20 atoms): 9 s on 4 vCPUs (AMD EPYC).", "r²SCAN single point, 6 runs (20 atoms): from 27 s (144 k-points, light settings) to 80 s (126 k-points, spin-polarised, light settings) on 4 vCPUs (Intel Xeon), summing to 5.6 min.", "r²SCAN single point, 29 runs (spin-polarised): from 11 s (20 atoms, 126 k-points, light settings) to 98 s (40 atoms, 64 k-points, light settings) on 16 vCPUs, summing to 18 min.", "r²SCAN relaxation, 9 runs (spin-polarised): from 42 s (20 atoms, 162 k-points, 7 steps) to 7.7 min (80 atoms, 75 k-points, 11 steps) on 16 vCPUs (Intel Xeon), summing to 20 min.", "r²SCAN single point, 3 runs (20 atoms, spin-polarised, light settings): from 2.0 min (144 k-points) to 2.2 min (126 k-points) on 4 vCPUs (Intel Xeon), summing to 6.3 min.", "r²SCAN single point, 2 runs (spin-polarised, light settings): 43 s (20 atoms, 144 k-points) and 14 min (40 atoms, 72 k-points) on 16 vCPUs (Intel Xeon).", "r²SCAN single point with band energies (20 atoms, 400 k-points, bands at 290 k-points, spin-polarised): 1.9 min on 16 vCPUs (Intel Xeon).", "Together these used 15 vCPU-hours."]}}